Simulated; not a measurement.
{"formula": "ZrMo2O8", "space_group": "C2/m", "property": "Seebeck coefficient against doping and temperature", "of": {"carriers": "electrons"}, "method": {"name": "Boltzmann equation at a constant relaxation time, on r²SCAN's bands with spin–orbit coupling and without rVV10", "program": "The DFT code and BoltzTraP2 26.3.1", "known_error": "In our only tests with gaps over 1 eV in r²SCAN, on three oxides and TiCoSb, whose gaps reach 2.2 eV, it fell short of all 14 measured coefficients, typically by a third."}, "notes": ["BoltzTraP2 interpolated the bands from 274 k-points that symmetry leaves distinct, and misses further points near the edges by about 1 meV.", "Each mass is that of one parabolic band with as many electrons and the same conductivity or Seebeck coefficient.", "The values without an axis are for grains of all orientations side by side. In so low a symmetry the axes are the conductivity's principal ones, which are found anew at each doping and temperature.", "While one sign of carrier conducts, the coefficient depends on how the relaxation time changes with energy, and not on its length. The second set of values has scattering in proportion to the density of states, which in doped crystals missed measurements by more, nearly always falling short, and sometimes had the wrong sign.", "Doping only moves the Fermi level in the static crystal's bands, which is crude at 10²¹ per cm³. Phonon drag and polarons are left out, and whether the crystal can be so doped or so heated isn't calculated.", "The remaining notes are on the crystal's structure and ground state.", "In a wide-gap oxide of Ti, V, Nb, Ta, Mo or W, the gap in r²SCAN+rVV10 is typically 0 to 15% below the measured edge of absorption, by our tests."], "caution": "The crystal's structure or ground state is in some doubt; see the notes after the results.", "structure": {"cell": {"a": 9.713, "b": 6.024, "c": 5.384, "beta": 94.35}, "sites": [["Zr", "2a", 0, 0, 0], ["Mo", "4i", 0.3452, 0, 0.3171], ["O", "4i", 0.1612, 0, 0.2839], ["O", "4i", 0.3882, 0, 0.6324], ["O", "8j", 0.107, 0.2446, 0.8243]], "relaxed_in": "r²SCAN+rVV10", "starting_structure": "a calculated one from the Materials Project"}, "values": {"net_doping_per_cm3": [1e+18, 1e+19, 1e+20, 1e+21], "seebeck_coefficient_microvolt_per_K": {"300 K": [-531, -335, -159, -64], "600 K": [-648, -451, -262, -118], "900 K": [-719, -522, -327, -157]}, "seebeck_coefficient_with_scattering_by_density_of_states_microvolt_per_K": {"300 K": [-468, -273, -99, -13], "600 K": [-562, -365, -176, -40], "900 K": [-626, -428, -234, -72]}, "seebeck_coefficient_by_axis_microvolt_per_K": {"best conducting": {"300 K": [-531, -335, -158, -58], "600 K": [-643, -446, -256, -108], "900 K": [-711, -513, -319, -148]}, "second": {"300 K": [-535, -339, -165, -71], "600 K": [-660, -462, -274, -127], "900 K": [-732, -534, -340, -166]}, "third": {"300 K": [-516, -320, -138, -74], "600 K": [-625, -428, -240, -132], "900 K": [-712, -514, -322, -169]}}, "conductivity_over_relaxation_time_1e18_per_ohm_m_s": {"300 K": [0.026, 0.26, 2.5, 20], "600 K": [0.023, 0.23, 2.2, 19], "900 K": [0.019, 0.19, 1.9, 16]}, "conductivity_over_relaxation_time_by_axis_1e18_per_ohm_m_s": {"best conducting": {"300 K": [0.042, 0.42, 4.1, 32], "600 K": [0.037, 0.37, 3.6, 29], "900 K": [0.03, 0.3, 3.0, 25]}, "second": {"300 K": [0.027, 0.27, 2.7, 25], "600 K": [0.026, 0.26, 2.6, 23], "900 K": [0.023, 0.23, 2.3, 21]}, "third": {"300 K": [0.0076, 0.075, 0.68, 3.4], "600 K": [0.0056, 0.056, 0.52, 3.7], "900 K": [0.0044, 0.044, 0.43, 3.6]}}, "fermi_level_above_the_conduction_band_bottom_eV": {"300 K": [-0.09, -0.03, 0.05, 0.21], "600 K": [-0.25, -0.13, 0.0, 0.18], "900 K": [-0.44, -0.26, -0.08, 0.14]}, "conductivity_mass_in_electron_masses": {"300 K": [1.1, 1.1, 1.1, 1.4], "600 K": [1.2, 1.2, 1.3, 1.5], "900 K": [1.5, 1.5, 1.5, 1.7]}, "seebeck_mass_in_electron_masses": {"300 K": [1.3, 1.3, 1.4, 2.2], "600 K": [1.7, 1.7, 1.7, 2.2], "900 K": [1.9, 1.9, 2.0, 2.2]}, "highest_power_factor_over_relaxation_time_1e10_W_per_m_K2_s": {"300 K": 8.3, "600 K": 26, "900 K": 40}, "doping_at_that_power_factor_per_cm3": {"300 K": 1e+21, "600 K": 1e+21, "900 K": 1e+21}, "seebeck_coefficient_at_that_power_factor_microvolt_per_K": {"300 K": -64, "600 K": -118, "900 K": -157}, "with_a_coefficient_of_at_least_100_microvolt_per_K": {"highest_power_factor_over_relaxation_time_1e10_W_per_m_K2_s": {"300 K": 7.2}, "doping_at_that_power_factor_per_cm3": {"300 K": 3e+20}, "seebeck_coefficient_at_that_power_factor_microvolt_per_K": {"300 K": -101}}, "gap_of_these_bands_eV": 3.31}, "ground_state": {"method": "r²SCAN+rVV10", "program": "dft", "energy_above_hull_meV_per_atom": 26, "magnetic_order": "none"}, "notes_on_the_results": {"notes": ["The bands have a gap of 3.32 eV, against a gap of 3.32 eV without spin–orbit coupling.", "Within 0.3 eV of their bottom, the conduction bands have minima at the zone-boundary point k = (0, 0, 0.5) (one valley), at Γ (one valley, 0.11 eV higher), at Γ (one valley, 0.19 eV higher) and at the zone-boundary point k = (1, 0, 0) (one valley, 0.20 eV higher). Here k is in the reciprocal axes of the conventional cell. Valleys with a barrier of under 15 meV between them count as one.", "The highest power factor is sought among the dopings of 10¹⁷ to 10²¹ per cm³ that give the coefficient the carriers' own sign, and leave the Fermi level within 0.5 eV of the gap. At 300, 600 and 900 K it is still rising at one of those limits. At 300 K its coefficient is under 100 μV/K in size, so the carriers' own conduction of heat would leave a poor thermoelectric.", "The remaining notes are on the crystal's structure and ground state.", "The crystal's relaxation moved far from the starting structure.", "The crystal lies 26 meV per atom above another structure of this formula, a measured one (COD 1540280) in space group C2/c."]}, "run_times": {"this_property": ["r²SCAN single point, 2 runs (11 atoms): 4 s (72 k-points) and 11 s (240 k-points) on 4 vCPUs (AMD EPYC).", "r²SCAN single point with band energies (11 atoms, 72 k-points, bands at 123 k-points): 8 s on 16 vCPUs (Intel Xeon).", "r²SCAN single point with band energies (11 atoms, 72 k-points, bands at 19 k-points): 7 s on 4 vCPUs (AMD EPYC).", "r²SCAN+SOC single point with band energies, 3 runs (11 atoms, 72 k-points): from 40 s (bands at 35 k-points) to 1.9 min (bands at 205 k-points) on 16 vCPUs, summing to 3.5 min.", "BoltzTraP2, band interpolation and Boltzmann transport (11 atoms, 12 bands, 274 irreducible k-points): 7 s on 4 vCPUs (AMD EPYC).", "BoltzTraP2, band interpolation and search for valleys (11 atoms, 12 bands, 274 irreducible k-points): 4 s on 4 vCPUs (AMD EPYC).", "Together these used 60 vCPU-minutes."]}}